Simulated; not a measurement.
{"formula": "K3AuO", "space_group": "Pm-3m", "property": "lattice thermal conductivity", "of": {"temperature_K": 600}, "method": {"name": "the phonons' Boltzmann equation with three-phonon, four-phonon and isotope scattering, and wave-like tunnelling between branches, on forces from r²SCAN+rVV10", "program": "The DFT code, phono3py 4.13 and FourPhonon 1.3, with our own scripts for the force constants", "known_error": "In our tests near 300 K, some in PBEsol, crystals that were too anharmonic for this method or had imaginary modes came out at 0.3 to 4 times the measured value."}, "notes": ["Wavevectors q are in the reciprocal axes of the conventional cell.", "The values leave out spin–orbit coupling."], "caution": "Some of these results are doubtful; see the notes after them.", "structure": {"cell": {"a": 5.177}, "sites": [["K", "3c", 0, 0.5, 0.5], ["Au", "1a", 0, 0, 0], ["O", "1b", 0.5, 0.5, 0.5]], "relaxed_in": "r²SCAN+rVV10", "starting_structure": "a measured one from the Crystallography Open Database"}, "values": {"conductivity_W_per_m_K": null}, "ground_state": {"method": "r²SCAN+rVV10", "program": "dft", "energy_above_hull_meV_per_atom": 31, "magnetic_order": "none"}, "notes_on_the_results": {"notes": ["The conductivity isn't settled, since in displacements as large as thermal motion's at 600 K the cubic forces are 40.5% of the harmonic ones, and we trust force constants of the lattice at rest only up to 30%. The fitted force constants give no imaginary phonon.", "Its phonons' widths are on average 60.1% of their frequencies, counting none as over 100%, where we trust this perturbation theory only up to 8%. Without four-phonon scattering, whose calculated rates are unsure once they are so high, the mean width would be 30.6%. The solution itself came to 0.30 W/(m K), as a mean over directions. That and the figures below may be far off, and count as no values. In our tests, crystals that were too anharmonic mostly came out at 0.4 to 0.9 times their measured conductivities, but CuI at 4 times. The force constants were fitted to the forces in 74 randomly displaced supercells, with Born charges found by perturbation theory with r²SCAN.", "The heat capacity is 1.48 MJ/(m³ K). In displacements as large as classical thermal motion's, the cubic forces are 41% of the harmonic ones. The strongest bonds set that figure, which says little of a loosely held atom. Over all the modes, most of which carry little heat, the phonons' widths are on average 60.1% of their frequencies, and would be 30.6% without four-phonon scattering. Four-phonon collisions make 58% of the scattering of those that carry the heat.", "Half of the heat is carried by phonons below 130 cm⁻¹, and nine tenths below 193, in a spectrum that reaches 324 and whose widest gap runs from 221 to 264. Half is carried by free paths of over 0.64 nm, in modes that hold 6.1% of the heat capacity. Half is carried by phonons that are faster than 2.0 km/s, and half by those that live longer than 0.29 ps. These medians follow whichever modes still carry the heat, so more scattering can raise them.", "By frequency, in steps of 50 cm⁻¹ from zero, the shares of the heat are 19, 10, 48, 16, 2 and 5%, with 1% above 300. By branch, counted from the lowest at each wavevector, the first 6 carry 6, 6, 5, 1, 2 and 2%, and the other 9 together 78%.", "These are the 8 modes with the largest shares of the heat on this mesh of 2,197 wavevectors, each with its number of equivalent wavevectors, its frequency, speed and lifetime, and their joint share: branch 9 at q = (6/13, 5/13, 1/13), ×48, 111 cm⁻¹, 2.9 km/s, 0.47 ps, 1.9%; branch 10 at q = (6/13, 3/13, 2/13), ×48, 131 cm⁻¹, 3.3 km/s, 0.35 ps, 1.9%; branch 3 at q = (1/13, 0, 0), ×6, 16 cm⁻¹, 2.7 km/s, 2.4 ps, 1.8%; branch 10 at q = (5/13, 4/13, 2/13), ×48, 131 cm⁻¹, 3.4 km/s, 0.29 ps, 1.6%; branch 10 at q = (4/13, 3/13, 2/13), ×48, 134 cm⁻¹, 3.1 km/s, 0.32 ps, 1.5%; branch 10 at q = (5/13, 3/13, 2/13), ×48, 132 cm⁻¹, 3.2 km/s, 0.29 ps, 1.5%; branch 10 at q = (6/13, 5/13, 2/13), ×48, 128 cm⁻¹, 3.7 km/s, 0.21 ps, 1.4%; branch 1 at q = (1/13, 0, 0), ×6, 8 cm⁻¹, 1.5 km/s, 5.8 ps, 1.3%. The modes nearest Γ also stand for the longer waves that the mesh misses, so their shares, and those of the lowest frequencies, depend on the mesh. The four-phonon rates are sampled at random, so the lifetime and share of a mode that is scattered mostly that way can be far off.", "It would be 88% higher without four-phonon scattering, the same with one isotope of each element, and 1% lower by relaxation times, which treat every collision as resisting the flow. Tunnelling between modes gives 51% of it, or 0.15 W/(m K), which is left out of the shares of the heat above. In grains of 100 nm, whose walls scatter every phonon, it is 0.30 W/(m K), or 100% as much. That includes 0.15 W/(m K) of tunnelling, which was calculated again with the walls' scattering added to the modes' widths. Of the heat in those grains, tunnelling aside, half is carried below 130 cm⁻¹ and nine tenths below 193, and the lowest three branches carry 17%. Tunnelling isn't calculated again for the mean values without four-phonon scattering and with one isotope of each element, but is held at 0.15 W/(m K).", "By the fitted force constants, the lowest optical mode at Γ is 53 cm⁻¹, with 54% of its kinetic energy on K and 40% on Au; and the lowest mode of the waves that double the cell, at M, is 14 cm⁻¹, with 100% of its kinetic energy on K. Under 40 cm⁻¹ the fit can be off by tens of cm⁻¹, and can hide a weak instability. A mode can be low because its atoms are heavy, so these shares needn't show which atom is held most loosely.", "At 600 K its phonons are strongly damped. Heat then also shifts their frequencies, which is left out, and can change the value by a third or more.", "In its harmonic spectrum, by frozen waves, a mode at Γ or on the zone's boundary is too soft, beside the calculation's noise, to be sure of its frequency or that it's real.", "The remaining notes are on the crystal's structure and ground state.", "Learned potentials relaxed some other structures of this formula and put them higher, and DFT didn't calculate them, so one may still be lower.", "In our tests on compounds of Rh, Ir, Pd, Pt or Au with oxygen or a halogen, so narrow a gap in r²SCAN+rVV10 was typically 45 to 65% narrower than HSE06's, which may itself be too wide."]}, "run_times": {"this_property": ["Drawing of randomly displaced supercells: 1 s on 4 vCPUs (AMD EPYC).", "r²SCAN+rVV10 single point, 62 runs: from 6 s (30 atoms, 2×2×2 k-mesh) to 19 s (30 atoms, 18 k-points) on 16 vCPUs (AMD EPYC), summing to 12 min.", "r²SCAN+rVV10 single point, 16 runs (20 atoms): from 14 s (2×2×2 k-mesh) to 23 s (16 k-points) on 4 vCPUs (AMD EPYC), summing to 4.7 min.", "r²SCAN DFPT permittivity and Born charges with their ground state (5 atoms, 7×7×7 k-mesh, further k-points of its own for the field's response): 25 s on 4 vCPUs (AMD EPYC).", "phono3py and FourPhonon, phonon Boltzmann transport with three-phonon scattering and randomly sampled four-phonon processes, after a fit of force constants to given forces (5 atoms, 2,197 three-phonon q-points): 60 s on 16 vCPUs (Intel Xeon).", "Together these used 3.7 vCPU-hours."]}}